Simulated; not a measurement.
{"formula": "Mn2RuIr6", "space_group": "P-1", "property": "plasma frequency and Fermi velocity", "method": {"name": "r²SCAN", "program": "The DFT code and BoltzTraP2 26.3.1", "known_error": "In our tests on 28 metals, its plasma frequencies missed the measured ones by 13% in the median and were mostly too high, most of all in the magnets Fe and FeSn, at 1.7 and 2.6 times the measured."}, "notes": ["The sums over the Fermi surface are at 300 K, without spin–orbit coupling. The plasma frequency is Drude's, unscreened. All electrons are taken to have one mean free path λ, which isn't calculated. Correlations that make electrons heavier are left out.", "These are the figures of the magnetic order that is given, and can change much with that order.", "The remaining notes are on the crystal's structure and ground state.", "r²SCAN can give a metal moments that are too large, or that the real one lacks, and can choose the wrong order."], "caution": "Some of these results are doubtful; see the notes after them.", "structure": {"cell": {"a": 4.686, "b": 4.685, "c": 6.754, "alpha": 83.44, "beta": 76.39, "gamma": 60.29}, "sites": [["Mn", "2i", 0.4395, 0.6748, 0.6666], ["Ru", "1a", 0, 0, 0], ["Ir", "2i", 0.1132, 0.3366, 0.6671], ["Ir", "2i", 0.2242, 1.0013, 0.335], ["Ir", "2i", 0.3347, 0.3336, 0.9965]], "relaxed_in": "r²SCAN", "starting_structure": "a calculated one from the Alexandria database"}, "values": {"plasma_frequency_eV": 2.58, "rms_fermi_velocity_1e5_m_per_s": 1.96, "resistivity_times_mean_free_path_1e-16_ohm_m2": 16.1, "lowest_plasma_frequency_eV": 2.38, "highest_plasma_frequency_eV": 2.81, "resistivity_times_mean_free_path_along_best_axis_1e-16_ohm_m2": 13.9, "resistivity_times_mean_free_path_along_worst_axis_1e-16_ohm_m2": 18.7}, "ground_state": {"method": "r²SCAN", "program": "dft", "energy_above_hull_meV_per_atom": 84, "magnetic_order": "antiferromagnetic"}, "notes_on_the_results": {"notes": ["The plasma frequency is 2.81 eV at 26° from [1−1−1], 2.52 at 13° from [1−11] and 2.38 at 8° from [110], with a root mean square of 2.58. On their own k-mesh, these sums have 0.92 states per eV and atom at the Fermi level.", "The resistivity times λ is 13.9 × 10⁻¹⁶ Ω m² at 22° from [1−1−1], 16.5 at 16° from [1−11] and 18.7 at 10° from [110], with a harmonic mean of 16.1.", "These figures aren't quite converged: between the two densest k-meshes that were used, the lowest, the middle and the highest plasma frequency differ by 0.11, 0.10 and 0.11 eV, and their root mean square by 4%.", "A check of the slopes at some points suggests that the interpolation makes the plasma frequency about 4% too low."]}, "run_times": {"this_property": ["r²SCAN single point with band energies, 51 runs (18 atoms, 480 k-points, spin-polarised): from 60 s (bands at 289 k-points) to 4.2 min (bands at 347 k-points) on 16 vCPUs, summing to 1.8 h.", "BoltzTraP2, band interpolation and Boltzmann transport, 3 runs (18 atoms, 28 bands): from 7 s (434 irreducible k-points) to 14 s (1,156 irreducible k-points) on 4 vCPUs (AMD EPYC), summing to 29 s.", "BoltzTraP2, band interpolation and Boltzmann transport, 2 runs (18 atoms, 28 bands): 30 s (3,334 irreducible k-points) and 4.5 min (10,404 irreducible k-points) on 32 vCPUs.", "Together these used 31 vCPU-hours."]}}